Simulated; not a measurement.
{"formula": "K2PaNpSe4", "space_group": "P2/m", "property": "magnetic ground state among collinear orders", "method": {"name": "r²SCAN+rVV10", "program": "dft", "known_error": "On compounds of Ce, Yb and the actinides in our tests, it told rightly whether a magnet has a net moment or is an antiferromagnet in 29 of 41, and gave moments to 30 of 43 that have no magnetic order."}, "notes": ["The moments are spins alone, and a site's is that within a sphere whose radius is about 0.4 of its atom's shortest bond.", "A label such as Se2 counts that element's sites, in the structure's order.", "The values with spin–orbit coupling rest on a further run, with no atom moved and the spins started along c. All the others leave it out. A small change in an actinide's spin doesn't show that the coupling matters little.", "The polarisation is averaged over about 0.1 eV.", "Few compounds of Pa have been made, so a missing competing phase is likelier than usual.", "A partly filled 5f shell has several states in r²SCAN, and a calculation can end in one that is up to 0.1 eV per atom above the lowest, with another gap and another ranking of the magnetic orders.", "The moments on protactinium and neptunium are the spins alone, without the orbital moment, which opposes the spin and is usually as large or larger. The real moments on protactinium and neptunium, and their order, may be quite different, or they may vanish.", "r²SCAN+rVV10 can give a metal moments that are too large, or that the real one lacks, and can choose the wrong order."], "caution": "Some of these results are doubtful; see the notes after them.", "values": {"magnetic_order": "ferromagnetic", "kind_of_order_is_decided_in_this_method": true, "net_moment_μB_per_formula_unit": 6.0, "magnetisation_T": 0.3, "site_moments_μB": {"Pa": 1.3, "Np": 3.81, "Se2": -0.04}, "spin_polarisation_at_fermi_level_percent": 100, "whole_band_gap_of_the_insulating_spin_eV": 2.81, "with_spin_orbit": {"sizes_of_spin_moments_μB": {"Pa": 1.18, "Np": 3.64}, "net_spin_moment_μB_per_formula_unit": 5.8}, "without_it_on_the_same_k_points": {"sizes_of_spin_moments_μB": {"Pa": 1.31, "Np": 3.78}, "net_spin_moment_μB_per_formula_unit": 6.0}, "list_of_orders": [{"order": "parallel spins", "energy_meV_per_magnetic_atom": 0}, {"order": "spins opposed in none of the Pa–Pa pairs at 4.19 Å, none of the Np–Pa pairs at 4.23 Å and all of the Pa–Pa pairs at 8.02 Å", "energy_meV_per_magnetic_atom": 16.3}, {"order": "spins opposed in none of the Pa–Pa pairs at 4.19 Å, 1/4 of the Np–Pa pairs at 4.23 Å and all of the Pa–Pa pairs at 8.02 Å", "energy_meV_per_magnetic_atom": 27}, {"order": "spins opposed in all of the Pa–Pa pairs at 4.19 Å, half of the Np–Pa pairs at 4.23 Å and none of the Pa–Pa pairs at 8.02 Å", "energy_meV_per_magnetic_atom": 66}, {"order": "Np opposed to Pa (spins opposed in none of the Pa–Pa pairs at 4.19 Å, all of the Np–Pa pairs at 4.23 Å and none of the Pa–Pa pairs at 8.02 Å)", "energy_meV_per_magnetic_atom": 83}]}, "structure": {"cell": {"a": 7.361, "b": 4.19, "c": 8.021, "beta": 107.27}, "sites": [["K", "1a", 0, 0, 0], ["K", "1e", 0.5, 0.5, 0], ["Pa", "1f", 0, 0.5, 0.5], ["Np", "1g", 0.5, 0, 0.5], ["Se", "2m", 0.2362, 0, 0.7149], ["Se", "2n", 0.2561, 0.5, 0.285]], "relaxed_in": "r²SCAN+rVV10", "starting_structure": "a calculated one from the Alexandria database"}, "ground_state": {"method": "r²SCAN+rVV10", "program": "dft", "energy_above_hull_meV_per_atom": 19}, "notes_on_the_results": {"notes": ["By their coarse meshes of k-points, the list's energies can be several meV off.", "This is the lowest state found from 12 collinear starts. The list's distances and energies, per Pa or Np atom, are from rougher runs with fewer k-points, on the structure relaxed from parallel spins. With the two compared states relaxed and with the full k-points, the best other state lies 15.9 meV per Pa or Np atom higher. The list leaves out further states, from +31 up.", "It is a half-metal, with its gap in the minority spin. r²SCAN puts the filled 5f levels of protactinium and neptunium too high and the empty ones too low, which can close a gap, and then makes its magnetic order and spin polarisation unreliable.", "Spin–orbit coupling takes the ground state's density of states at the Fermi level from 0.32 to 0.45 per eV per atom."]}}